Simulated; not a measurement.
{"formula": "Sr3(PO4)2", "space_group": "R-3m", "property": "the elastic constants, and the bulk, shear and Young's moduli", "method": {"name": "small strains, starting from the crystal as relaxed in r²SCAN", "program": "VASP 6.6.1", "run_in": "r²SCAN", "as_run": ["VASP strained the relaxed crystal, in r²SCAN."], "in_general": "The cell is strained slightly along each independent direction, its atoms are relaxed, and the elastic constants are read from the stresses, in the ground state's own method and magnetic order. The moduli are Hill's means for a dense polycrystal at 0 K. They say how a perfect crystal gives at first, and nothing of when it yields or breaks. Our DFT code, VASP or ABINIT gives the forces and stresses, and our own scripts fit the constants to them. Outside our DFT code they also relax the atoms, and they correct VASP's stress for its cutoff."}, "notes": ["VASP strained the relaxed crystal, in r²SCAN."], "values": {"bulk_modulus_in_GPa": 96, "shear_modulus_in_GPa": 49, "Young's_modulus_in_GPa": 127}, "structure": {"cell": {"a": 5.388, "c": 19.819}, "sites": [["Sr", "3a", 0, 0, 0], ["Sr", "6c", 0, 0, 0.2067], ["P", "6c", 0, 0, 0.4067], ["O", "6c", 0, 0, 0.3295], ["O", "18h", 0.1559, 0.8441, 0.5668]], "relaxed_in": "r²SCAN", "starting_structure": "a measured one from the Crystallography Open Database"}, "notes_on_the_results": {"notes": ["Elastic constants in GPa (atoms relaxed under strains of about 1%, x along a and y in the plane of a and b): C₁₁ = 159, C₁₂ = 65.7, C₁₃ = 54.7, C₃₃ = 201, C₄₄ = 47.3, C₁₄ = −11.0.", "A polycrystal, by Hill's mean: bulk modulus 96.4 GPa, shear modulus 49.5 GPa, Young's modulus 127 GPa, Poisson's ratio 0.28."]}, "run_times": {"this_calculation": ["The learned potential PET-OMat, finite-difference Hessian to precondition DFT's relaxation, 5 runs (13 atoms): 9 to 11 s each on 4 vCPUs (AMD EPYC), summing to 52 s.", "VASP, r²SCAN relaxation in a fixed cell for the elastic constants, 5 runs (13 atoms, 128 k-points): from 3.0 min (2 steps) to 13 min (5 steps) on 16 vCPUs, summing to 41 min.", "Together these used 11 vCPU-hours."]}}